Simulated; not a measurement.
{"fragment": "CH3CNHCH2", "formula": "C3H6N", "face": "Rh(111)", "about": "Part of a network of reactions for the thermal atomic layer deposition of Rh on itself. The slab was cut from the crystal at rev-vdW-DF2's lattice (a = 3.811 Å), and is 6.6 Å thick, with its lowest 50% of atoms held. In rev-vdW-DF2's tests of this slab with Cl, CO and an adatom, a finer k-mesh than the energies' moved an energy of adsorption by up to 0.01 eV (0.6%), a wider cell (where the site was the same) by 0.04 eV (2.1%), and more held layers by 0.06 eV (3.0%), where the percentages are of those energies' mean size. The clean slab has no moment in rev-vdW-DF2, but r²SCAN+rVV10 has a magnetic state that is 3 meV an atom lower, which isn't used.", "method": "Plane-wave PAW DFT. rev-vdW-DF2 made the structures and vibrations, from starts that learned potentials proposed, and r²SCAN+rVV10, optB88-vdW and RPBE are single points on those structures. optB88-vdW is close kin to rev-vdW-DF2, so their agreement shows little, and RPBE has no dispersion, so it binds large fragments too weakly. A star marks what is adsorbed. Each fragment is alone in its cell on a clean face, where a film that grows is crowded and rough. Energies are electronic, with no zero-point energy unless they say so. The slab is Rh64, with its lowest 32 atoms held, in a cell of 1.01 nm² by 22.5 Å, with a dipole correction. Its k-mesh is 2×2 shifted for structures and 3×3 shifted for energies, which are extrapolated from a Gaussian smearing of 0.2 eV. Each energy had a search for lower electronic states. rev-vdW-DF2's also tested for a magnet, and the other methods have spin only where it found one. Free molecules and solids were relaxed in rev-vdW-DF2 too, in cells and meshes of their own, and each method has one cutoff for them and the slab. Atoms count as bonded within 1.22 times the sum of their covalent radii plus 0.1 Å, and hollows of different stacking aren't told apart. Wavenumbers are with the slab held still, so by the reduced mass the stretch of a bond to one of its atoms is too low, by up to about half where that atom is much the lighter.", "search": "The learned potential PET-MAD relaxed 112 starts, which were made by docking it at random sites. It then tried 64 changes to the lowest. Another learned potential relaxed 144 more starts. DFT relaxed 4 of the proposed structures.", "known_errors": ["Against 9 binding energies of H, O and small molecules on Ru, Rh and Ir, derived from measurements, the mean absolute error was 0.33 eV (29% of the mean size) in rev-vdW-DF2, 0.49 (43%) in r²SCAN+rVV10, 0.33 (29%) in optB88-vdW and 0.29 (25%) in RPBE. In rev-vdW-DF2, all of them were too strong. RPBE's error is mostly that of NH₃ and two alkanes, which it binds too weakly or not at all. In rev-vdW-DF2, 7 differences between them of over 0.2 eV (0.61 on average) were 25% off, and 100% had the right sign. So rev-vdW-DF2 missed our pass mark (0.2 eV and 25%, with differences under 50% off and 85% right in sign). Trends between faces are barely tested. No measured case had a halogen, a precursor or a large ligand, or was on Mo or a compound.", "A random 75 early fragments were searched again, about three times as hard and from another seed. In rev-vdW-DF2 that found a state over 0.1 eV lower (3% of a mean formation energy) in 6 of them, by at most 0.8 eV. The larger ones among them had had about 50 to 65 starts on PET-MAD, where later ones have 112."], "formation_energy_eV": {"reaction": "3 CH4(g) + NH3(g) → CH3CNHCH2* + 4.5 H2(g)", "rev-vdW-DF2": 2.17, "r²SCAN+rVV10": 2.37, "optB88-vdW": 2.2, "RPBE": 3.88, "range": "1.71 eV, 64% of their mean size (0.20 eV without RPBE)", "signs": "agree"}, "in_rev-vdW-DF2": {"bonded": "C to 1 Rh; N to 1 Rh; C to 2 Rh", "bonds_to_the_slab_Å": {"C1–Rh(s)": [2.1], "N4–Rh(s)": [2.08], "C6–Rh(s)": [2.03, 2.08]}, "own_bonds_Å": {"C1–N4": 1.48, "N4–C6": 1.48, "C6–C7": 1.51}, "bader_charge_e": -0.18, "bader_charges_e": {"C1": 0.17, "N4": -0.95, "C6": 0.09, "C7": 0.02}, "work_function_eV": {"clean": 5.43, "with_it": 4.46}, "d_band_centre_of_the_bonded_atoms_when_clean_eV": -1.77, "largest_move_of_a_slab_atom_Å": 0.17, "wavenumbers_cm-1": "133 150 187 210 241 304 412 465 529 556 646 800 840 938 952 1024 1056 1080 1146 1309 1334 1393 1400 1404 2886 2936 2941 2993 3015 3279", "poses_and_their_eV_above_it_on_the_structures_mesh": [["C to 1 Rh; N to 1 Rh; C to 2 Rh", 0.0], ["C to 1 Rh (×2)", 0.1], ["C to 1 Rh; N to 1 Rh; C to 2 Rh", 0.17], ["C to 1 Rh; C to 2 Rh", 0.26]], "structure_Å": "C1 0.00 0.00 2.07; H2 0.06 0.97 2.59; H3 0.58 -0.78 2.59; N4 -1.42 -0.39 1.94; H5 -2.05 0.02 2.64; C6 -1.67 -1.81 1.63; C7 -1.79 -2.66 2.87; H8 -2.63 -2.32 3.50; H9 -0.86 -2.59 3.47; H10 -1.95 -3.72 2.62; Rh(s) 0.83 0.21 0.16; Rh(s) -1.84 0.27 0.01; Rh(s) -3.12 -2.09 0.17; Rh(s) -0.45 -2.18 0.05"}, "run_times": ["a search for a fragment's poses with the learned potential PET-MAD (74 atoms): 490 s on 16 vCPUs (Intel Xeon).", "relaxations with a learned potential, and not DFT (74 atoms): 20 s on one shared H100.", "rev-vdW-DF2 relaxation of a slab, 5 runs (64 to 74 atoms): 27 to 211 s each on 16 vCPUs (AMD EPYC, Intel Xeon).", "rev-vdW-DF2 single point on a slab, with a search for lower electronic states, 4 runs (64 to 74 atoms): 21 to 254 s each on 16 vCPUs (AMD EPYC).", "r²SCAN+rVV10 single point on a slab, with a search for lower electronic states, 2 runs (64 to 74 atoms): 103 to 138 s each on 16 vCPUs (AMD EPYC).", "optB88-vdW single point on a slab, with a search for lower electronic states, 2 runs (64 to 74 atoms): 43 to 66 s each on 16 vCPUs (AMD EPYC).", "RPBE single point on a slab, with a search for lower electronic states, 2 runs (64 to 74 atoms): 26 to 57 s each on 16 vCPUs (AMD EPYC).", "rev-vdW-DF2 force constants of an adsorbate by finite differences in the DFT code, 2 runs (74 atoms): 654 to 1,283 s each on 16 vCPUs (Intel Xeon)."]}